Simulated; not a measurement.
{"formula": "Ti4Zn2In5", "space_group": "P2/m", "property": "Bader charges", "method": {"name": "r²SCAN, with Bader's analysis of the density", "program": "our DFT code", "known_error": "In our tests on over 100 crystals, our DFT code's and VASP's mean charges of an element differed by 0.01 e in the median, and by about 0.3 e at most, in perchlorates, where our DFT code's match a calculation with all the electrons."}, "notes": ["A Bader charge is not an oxidation state: in a salt it's usually smaller, and in an alloy it also counts how the atoms share the space.", "Our own script averages the atoms' charges, and gives any maximum of the density on a bond between two like atoms of a non-metal or metalloid to those atoms.", "Electrons between the atoms, as in an electride, count as an atom's unless the density has a maximum there."], "structure": {"cell": {"a": 7.322, "b": 3.059, "c": 9.194, "beta": 95.35}, "sites": [["Ti", "2m", 0.2595, 0, 0.5625], ["Ti", "2m", 0.3201, 0, 0.1331], ["Zn", "2n", 0.4297, 0.5, 0.3708], ["In", "1b", 0, 0.5, 0], ["In", "2n", 0.0516, 0.5, 0.3237], ["In", "2n", 0.3363, 0.5, 0.8489]], "relaxed_in": "r²SCAN", "starting_structure": "a calculated one from the Alexandria database"}, "values": {"mean_charges_e": {"Ti": 1.03, "Zn": -0.78, "In": -0.51}, "mean_basin_volumes_Å3": {"Ti": 13.0, "Zn": 17.4, "In": 23.6}}, "ground_state": {"method": "r²SCAN", "program": "our DFT code", "energy_above_hull_meV_per_atom": 44, "magnetic_order": "none"}, "run_times": {"this_property": ["Our DFT code, r²SCAN single point with Bader charges (11 atoms, 440 k-points): 17 s on 16 vCPUs (AMD EPYC)."]}}